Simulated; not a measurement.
{"formula": "Ti2V5Mo2", "space_group": "C2/m", "property": "orbital make-up of the electronic states", "method": {"name": "r²SCAN, with Löwdin's projections of the states", "program": "our DFT code", "known_error": "In our tests on 61 crystals, our DFT code and VASP agreed within 0.05 eV on a centre and 1 point on a share nine times in ten, but another choice of orbitals often changes a share by 10 to 60% of itself, and typically moves a centre by 0.1 eV, or by 0.3 for an early metal's d and 0.7 for a metal's p."}, "notes": ["Our DFT code projects the states on free atoms' orbitals, made orthogonal by Löwdin's method, and our own script averages over energy, so counts and shares are approximate.", "A shell's centre is the mean energy of the middle 80% of its filled states, over all its element's atoms, and its marks are the means around their 10% and 90% points. Its count includes its share of the bonds, so a formally empty shell has one too.", "Energies are from the Fermi level, and states are counted down to −17 eV. A shell may have gaps between its marks, so its centre is a mean and needn't be a level. Weight in a distant band can pull a mark far out, and the centre too.", "Densities of states are of both spins, and are converged to about 5%, except beside narrow peaks and in dips. Those at the Fermi level are averaged over about 0.1 eV, so beside a steep edge they take in its tail.", "The rest of the states lies in shells that aren't named, such as most elements' outer s, or in no orbital, as between the atoms. Most metals' empty p shells aren't projected on, so their neighbours' counts and shares take in part of that weight.", "The remaining notes are on the crystal's structure and ground state.", "r²SCAN can give a metal moments that are too large, or that the real one lacks, and can choose the wrong order.", "r²SCAN's large moments on V made several metals' volumes over 5% too large in our tests."], "caution": "The crystal's structure or ground state is in some doubt; see the notes after the results.", "structure": {"cell": {"a": 9.745, "b": 3.091, "c": 9.285, "beta": 107.05}, "sites": [["Ti", "4i", 0.0019, 0, 0.3327], ["V", "2a", 0, 0, 0], ["V", "4i", 0.3255, 0, 0.4415], ["V", "4i", 0.3265, 0, 0.7808], ["Mo", "4i", 0.3334, 0, 0.1078]], "relaxed_in": "r²SCAN", "starting_structure": "a calculated one from the Alexandria database"}, "values": {"filled_shells": {"Ti 3d": {"electrons_per_atom": 2.9, "centre_eV": -1.42, "lower_mark_eV": -3.1, "upper_mark_eV": -0.3}, "V 3d": {"electrons_per_atom": 3.9, "centre_eV": -1.49, "lower_mark_eV": -3.0, "upper_mark_eV": -0.3}, "Mo 4d": {"electrons_per_atom": 5.4, "centre_eV": -2.21, "lower_mark_eV": -3.7, "upper_mark_eV": -0.6}}, "states_at_the_fermi_level_per_eV_per_atom": 1.04, "mean_states_per_eV_per_atom_in_ranges_from_the_fermi_level": {"−1.5 to 0 eV": 1.44, "−0.3 to 0 eV": 1.2, "0 to 0.3 eV": 1.01, "0 to 1.5 eV": 0.8}, "shares_at_the_fermi_level_percent": {"V 3d": 55, "Ti 3d": 19, "Mo 4d": 11, "the rest": 14}, "states_at_the_fermi_level_per_eV_per_atom_of_its_element": {"Ti 3d": 0.89, "V 3d": 1.03, "Mo 4d": 0.54}}, "ground_state": {"method": "r²SCAN", "program": "our DFT code", "energy_above_hull_meV_per_atom": 39, "magnetic_order": "antiferromagnetic"}, "notes_on_the_results": {"notes": ["Within 1.5 eV of the Fermi level the density of states, per eV and atom and averaged over about 0.1 eV, is highest (1.84) at −1.40 eV. It stays above half of that from −2.83 to +0.53 eV, which reaches beyond those 1.5 eV. Within 1.5 eV of the Fermi level it is lowest (0.53) at +0.90 eV.", "The remaining notes are on the crystal's structure and ground state.", "In its magnetic order, a distortion strains the crystal by up to 0.9% and shifts atoms by up to 0.01 Å, which is averaged out in the structure that is given."]}, "run_times": {"this_property": ["Our DFT code, r²SCAN single point with density of states (18 atoms, 192 k-points, 1,232-point k-mesh for the density of states, spin-polarised): 3.5 min on 16 vCPUs (AMD EPYC)."]}}